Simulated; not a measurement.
{"formula": "Cu2HgSiTe2Se2", "space_group": "C2", "property": "point defect", "of": {"defect": "Cu vacancy"}, "method": {"name": "r²SCAN+rVV10 supercell at one k-point, searched from several starting structures in PBEsol, corrected for its size, and set against HSE06's band edges", "program": "VASP 6.6.1, with our DFT code for the band edges and the permittivity, and pydefect 0.10.1 for the correction"}, "notes": ["The remaining notes are on the crystal's structure and ground state.", "r²SCAN+rVV10 puts Cu's and Ag's filled d levels too high, so such a compound's gap is typically 0.6 to 1.1 eV too narrow, and can close."], "caution": "Some of these results are doubtful; see the notes after them.", "values": {"host_band_gap_eV": 0.84, "stable_charges": [0, -1], "transition_levels": [{"charges": "0/-1", "above_valence_band_eV": 0.02, "below_conduction_band_eV": 0.82, "kind": "shallow acceptor"}], "formation_energy_with_fermi_level_at_valence_band_top_eV": {"0": 0.47, "-1": 0.49}, "formation_energy_with_fermi_level_in_mid_gap_eV": 0.07, "growth_for_these_energies": {"favours_the_defect": "most", "chemical_potentials_from_elements_at_0_K_eV": {"Cu": -0.03}, "in_equilibrium_with": ["the phases into which the crystal would decompose, in its place", "solid Cu₄Si from our own calculations", "solid SiSe₂ (structure by analogy)", "solid Cu₅Si₂Se₇ (structure by analogy)"]}}, "structure": {"cell": {"a": 12.661, "b": 5.932, "c": 5.909, "beta": 116.7}, "sites": [["Cu", "4c", 0.2499, 0, 0.2774], ["Hg", "2a", 0, 0.507, 0], ["Si", "2b", 0, 0.0332, 0.5], ["Te", "4c", 0.1391, 0.7859, 0.8607], ["Se", "4c", 0.1297, 0.2366, 0.4011]], "relaxed_in": "r²SCAN+rVV10", "starting_structure": "a calculated one from the Open Quantum Materials Database"}, "ground_state": {"method": "r²SCAN+rVV10", "program": "our DFT code", "energy_above_hull_meV_per_atom": 31, "magnetic_order": "none"}, "notes_on_the_results": {"notes": ["Charges from +1 to −1 were calculated, in a supercell of 48 atoms whose images lie 11.0 Å apart. There, at one mean-value k-point, away from Γ, VASP relaxed six defect structures with PBEsol, and then, with r²SCAN+rVV10, the best at each charge that the defect held. A relaxation stops, often at its first step in the second functional, once it is predicted to gain under 4 meV more in the first or 8 meV in the second, and that gain is counted. One that runs out of steps may have up to 50 meV left. The size correction (after Kumagai and Oba) uses a static permittivity of 12.4 to 15.8 by axis, from our DFT code's perturbation theory with r²SCAN. That functional gives this crystal a direct gap of only 0.25 eV, so the permittivity is a rough one, from a coarse k-mesh that avoids the points of high symmetry.", "Aligned by the mean electrostatic potential, HSE06's valence-band top lies 0.46 eV below r²SCAN+rVV10's, and its conduction-band bottom 0.15 eV above r²SCAN+rVV10's, whose gap is 0.23 eV with the supercell's settings. These values leave out spin–orbit coupling, which narrows the ground state's gap by 0.06 eV. Unless it is said below, a deep level stays put while those edges move, so its depth changes by that edge's shift.", "The level (0/−1) is shallow: no deeper state of its hole was found by a search that began in PBEsol, and a hydrogen-like model with a calculated band mass of 0.32 free-electron masses binds it by roughly 0.02 eV.", "At a charge of −1, its 2 nearest Se (at first 2.41 Å away) move about 0.1 Å inwards, and its 2 nearest Te (at first 2.56 Å away) move about 0.15 Å inwards.", "These energies put the crystal 31 meV per atom above its competing phases of other formulas, so it is taken as level with them, which narrows the chemical potentials' range or fixes them.", "With the Fermi level less than 0.35 eV below the conduction-band bottom its energy is below zero, so it would form until it had pushed the Fermi level back."], "on_the_method": {"known_error": "This sort of defect wasn't checked systematically, but donors' levels deeper than 0.1 eV were 0.4 eV from measured ones on average, and anion vacancies' 0.6 eV; formation energies were 0.5 eV off for Schottky and Frenkel pairs, nearly all in halides, and a like calculation of neutral oxygen vacancies was 0.8 eV off."}}, "run_times": {"this_property": ["Our DFT code, r²SCAN single point, 2 runs (8 atoms): 9 s (48 k-points) and 23 s (200 k-points) on 4 vCPUs (AMD EPYC).", "Our DFT code, r²SCAN single point with band energies (8 atoms, 135 k-points, bands at 172 k-points): 20 s on 16 vCPUs (AMD EPYC).", "Our DFT code, r²SCAN single point with band energies (8 atoms, 135 k-points, bands at 5 k-points): 14 s on 4 vCPUs (AMD EPYC).", "Our DFT code, HSE06 single point with band energies, 2 runs (8 atoms, 75 k-points): 95 s (bands at 1 k-point) and 2.4 min (bands at 5 k-points) on 16 vCPUs (AMD EPYC).", "Our DFT code, HSE06 single point (8 atoms, 75 k-points): 59 s on 16 vCPUs (AMD EPYC).", "Our DFT code, r²SCAN single point with band energies (8 atoms, 5×5×5 k-mesh, bands at 4 k-points): 13 s on 4 vCPUs (AMD EPYC 9R45).", "Our DFT code, r²SCAN DFPT permittivity and Born charges with their ground state (8 atoms, 50 k-points): 7.2 min on 4 vCPUs (AMD EPYC 9R45).", "Our DFT code, r²SCAN DFPT Γ-point phonons with their ground state (8 atoms, 50 k-points): 57 min on 4 vCPUs (Intel Xeon 6975P-C).", "pydefect, finite-size charge corrections, 5 runs: 2 to 3 s each on 4 vCPUs (AMD EPYC), summing to 11 s.", "Its runs, timed or not, include those on the perfect crystal, and any on an element, but not those behind its hull of competing phases."]}}